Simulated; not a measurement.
{"formula": "Mg3In4Ga", "space_group": "I4/mmm", "property": "electric field gradients and quadrupole couplings", "method": {"name": "r²SCAN", "program": "dft", "known_error": "In our tests on 74 crystals, 83 quadrupole couplings of various elements lay typically 10% from the measured ones, and within 25% four times in five, though small ones can be far off."}, "notes": ["The gradients are for atoms at rest. Vzz is the tensor's principal value of largest size. A coupling is the size of eQVzz/h, for the isotope's tabulated quadrupole moment Q (Stone, IAEA, INDC(NDS)-0833, 2021). A site's number counts its element's sites in the structure's order.", "Spin–orbit coupling is left out, which can move the gradients at and beside In. In our tests it moved some heavy elements' by next to nothing, and Bi's in Bi₂Se₃ by over half."], "caution": "Some of these results are doubtful; see the notes after them.", "values": {"sites": {"Mg1": {"Vzz_1e21_V_per_m2": -0.32, "asymmetry": 0.02, "isotope": "25Mg", "quadrupole_coupling_size_MHz": 1.52, "highest_NQR_line_MHz": 0.456}, "Mg2": {"Vzz_1e21_V_per_m2": 0.13, "asymmetry": 0.01, "isotope": "25Mg", "quadrupole_coupling_size_MHz": 0.612, "highest_NQR_line_MHz": 0.184}, "In": {"Vzz_1e21_V_per_m2": 3.05, "asymmetry": 0.66, "isotope": "115In", "quadrupole_coupling_size_MHz": 56.9, "highest_NQR_line_MHz": 9.14}, "Ga": {"Vzz_1e21_V_per_m2": 1.5, "asymmetry": 0.01, "Vzz_axis": "along c", "isotope": "69Ga", "quadrupole_coupling_size_MHz": 6.21, "highest_NQR_line_MHz": 3.1}}}, "structure": {"cell": {"a": 4.528, "c": 17.592}, "sites": [["Mg", "2a", 0, 0, 0], ["Mg", "4e", 0, 0, 0.2488], ["In", "8g", 0, 0.5, 0.1251], ["Ga", "2b", 0, 0, 0.5]], "relaxed_in": "r²SCAN", "starting_structure": "a calculated one from the Alexandria database"}, "ground_state": {"method": "r²SCAN", "program": "dft", "energy_above_hull_meV_per_atom": 51, "magnetic_order": "none"}, "notes_on_the_results": {"notes": ["By Löwdin's projections, Ga's p orbital along the axis of Vzz holds 0.59 electrons, and the two across it 0.74 each on average. These counts move charge from anions to cations, so they compare only between sites with like neighbours, and to about 0.03 electron. In our tests an imbalance of under 0.2 electron followed the gradient poorly.", "At Mg1, Mg2 and In, a coarser mesh of k-points may change the gradient by up to a quarter, or by 0.04 × 10²¹ V/m² where it is small.", "The remaining notes are on the crystal's structure and ground state.", "The crystal's relaxation began in space group C2/m with 8 atoms in the primitive cell, and ended within 0.03 Å of the higher symmetry of space group I4/mmm."]}, "run_times": {"this_property": ["r²SCAN single point with electric field gradients, 2 runs (8 atoms): 17 s (1,024 k-points) and 27 s (2,400 k-points) on 16 vCPUs (AMD EPYC).", "r²SCAN single point (8 atoms, 512 k-points): 13 s on 16 vCPUs (AMD EPYC).", "Together these used 15 vCPU-minutes."]}}